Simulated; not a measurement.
{"formula": "Sr2Rh12Si7", "space_group": "P-6", "property": "relaxed structure and formation energy", "method": {"name": "r²SCAN", "program": "dft", "known_error": "On alloys and other crystals with few anions or none in our tests, it missed measured formation enthalpies by 0.05 eV per atom and volumes by 1.5% on average. Its competing phases and elements may have used any of our builds. Put on one zero, their energies agreed within 0.13 meV per atom in nine of ten, but about one magnetic run in fifty ended in another state."}, "notes": ["A learned potential took the relaxation's first steps, and DFT finished it. No distortion of lower symmetry was looked for, except any that an order of spins or orbitals brings, so the crystal may be unstable against one.", "The hull is built from a list of measured and predicted phases of these elements, in the same method. Most of those were relaxed by a learned potential and then loosely by DFT, which in a few left the potential's cell as it was.", "In our tests the cohesive energies of 22 transition metals missed by 0.4 eV per atom on average, and a compound carries its elements' errors in proportion.", "The states at the Fermi level are averaged over about 0.1 eV.", "A label such as Sr1 counts that element's sites, in the structure's order.", "The formation energy is relative to fcc Sr (ferromagnetic in r²SCAN, unlike the real metal; the moments lower that metal by about 8 meV per Sr atom), fcc Rh and diamond Si.", "Our list of phases has no other structure of this formula, so none was compared."], "structure": {"cell": {"a": 9.698, "c": 3.885}, "sites": [["Sr", "1a", 0, 0, 0], ["Sr", "1d", "1/3", "2/3", 0.5], ["Rh", "3j", 0.1047, 0.3969, 0], ["Rh", "3j", 0.3935, 0.2105, 0], ["Rh", "3k", 0.0513, 0.7705, 0.5], ["Rh", "3k", 0.5442, 0.1096, 0.5], ["Si", "1e", "2/3", "1/3", 0], ["Si", "3j", 0.0632, 0.6236, 0], ["Si", "3k", 0.275, 0.0412, 0.5]], "relaxed_in": "r²SCAN", "before_relaxation": {"source": "a calculated one from the Alexandria database", "space_group": "P-6", "cell": {"a": 9.777, "c": 3.907}, "sites": [["Sr", "1a", 0, 0, 0], ["Sr", "1d", "1/3", "2/3", 0.5], ["Rh", "3j", 0.1055, 0.3977, 0], ["Rh", "3j", 0.3932, 0.2103, 0], ["Rh", "3k", 0.0512, 0.7711, 0.5], ["Rh", "3k", 0.5443, 0.1099, 0.5], ["Si", "1e", "2/3", "1/3", 0], ["Si", "3j", 0.0632, 0.6228, 0], ["Si", "3k", 0.2741, 0.0415, 0.5]]}}, "values": {"formation_energy_eV_per_atom": -0.875, "energy_above_hull_meV_per_atom": 0, "cohesive_energy_eV_per_atom": 5.71, "band_gap_eV": 0.0, "states_at_fermi_level_per_eV_per_atom": 0.48, "unenhanced_sommerfeld_coefficient_mJ_per_K2_per_mol_of_atoms": 1.12, "density_g_per_cm3": 8.43, "volume_Å3_per_atom": 15.07, "magnetic_order": "none", "dimensions_of_bonding": 3, "is_polar": false, "nearest_neighbours_Å": {"Rh–Si": 2.3, "Sr–Si": 3.12}, "neighbours": {"Sr1": "6 Si at 3.16 Å and 12 Rh (6 at 3.18, 3 at 3.31 and 3 at 3.46 Å)", "Sr2": "6 Si at 3.12 Å and 9 Rh (6 at 3.12 and 3 at 3.35 Å)", "Rh1 and Rh3": "4 Si at 2.42 to 2.57 Å, 5 Rh at 2.70 to 3.00 Å and 3 Sr at 3.12 to 3.46 Å", "Rh2": "4 Si (1 at 2.30, 1 at 2.31 and 2 at 2.43 Å), 7 Rh at 2.70 to 2.88 Å and 1 Sr at 3.31 Å", "Rh4": "5 Si (1 at 2.35, 2 at 2.62 and 2 at 2.70 Å) and 7 Rh at 2.82 to 3.00 Å", "Si1": "9 Rh (3 at 2.30 and 6 at 2.70 Å)", "Si2": "7 Rh at 2.31 to 2.62 Å and 2 Sr at 3.12 Å", "Si3": "7 Rh at 2.35 to 2.57 Å and 2 Sr at 3.16 Å"}, "shortest_distances_of_other_pairs_Å": {"Si–Si": 3.45, "Sr–Sr": 3.88}, "lowest_mixture_of_other_formulas": [{"formula": "SrRh3Si2", "space_group": "Imma", "share_of_atoms": 0.571, "formation_energy_eV_per_atom": -0.954, "structure_is_from": "our own calculations"}, {"formula": "Rh2Si", "space_group": "Pnma", "share_of_atoms": 0.429, "formation_energy_eV_per_atom": -0.748, "structure_is_from": "the Materials Project"}], "energy_above_that_mixture_meV_per_atom": -9}, "notes_on_the_results": {"notes": ["The relaxed crystal is itself among the listed phases, one from Alexandria.", "No lower state came from starting with parallel or opposed spins."]}, "run_times": {"relaxation_and_ground_state": ["The learned potential PET-MAD, first guess at the structure, which DFT may not use (21 atoms): 14 s on 4 vCPUs (AMD EPYC).", "r²SCAN single point, 2 runs (spin-polarised): 24 s (21 atoms, 54 k-points) and 56 s (42 atoms, 80 k-points, light settings) on 16 vCPUs (AMD EPYC).", "r²SCAN single point, 8 runs: from 22 s (21 atoms, 160 k-points, light settings) to 4.9 min (42 atoms, 72 k-points, spin-polarised, light settings) on 4 vCPUs (Intel Xeon), summing to 12 min.", "r²SCAN single point, 2 runs (42 atoms, spin-polarised, light settings): 5 s (80 k-points) and 5 s (72 k-points) on one H100 GPU.", "r²SCAN relaxation (21 atoms, 160 k-points, 6 steps): 2.0 min on 4 vCPUs (Intel Xeon).", "r²SCAN single point with band energies (21 atoms, 160 k-points, bands at 113 k-points): 4.8 min on 4 vCPUs (AMD EPYC 7R32).", "Together these used 97 vCPU-minutes and 11 s of an H100."]}}